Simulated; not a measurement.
{"formula": "GaAl3O6", "space_group": "P-1", "property": "point defect", "of": {"defect": "Mg on Al's site", "site": ["Al", "2i", 0.3173, 0.0799, 0.6822]}, "method": {"name": "r²SCAN supercell at one k-point, searched from several starting structures in PBEsol, corrected for its size, and set against HSE06's band edges, with the energies of the states that are stable or nearly so from a larger supercell of 240 atoms", "program": "VASP 6.6.1, with our DFT code for the band edges and the permittivity, and pydefect 0.10.1 for the correction", "known_error": "Twenty-four acceptors' levels were 0.26 eV from measured ones on average, and mostly too deep, and localised holes were up to 0.8 eV too deep; formation energies were 0.5 eV off for Schottky and Frenkel pairs, nearly all in halides, and a like calculation of neutral oxygen vacancies was 0.8 eV off; those tests had no larger supercell, with which 21 acceptors' error fell from 0.22 to 0.16 eV."}, "notes": ["Only the nearest neighbours are listed, so longer bonds may be left out. An element's sites are numbered in the order in which the structure lists them. HSE06 often makes so wide a gap too narrow, by a few tenths of an eV or, in the widest, by over 2 eV, so levels may lie further from one edge or both than is given, and one just inside the true gap may be missed. The edges' error also passes into the formation energies of charged states, and of those with a shallow or localised carrier.", "The remaining notes are on the crystal's structure and ground state.", "The gap in r²SCAN is typically 20 to 30% too narrow, by our tests."], "caution": "Some of these results are doubtful; see the notes after them.", "structure": {"cell": {"a": 5.67, "b": 5.864, "c": 6.13, "alpha": 76.17, "beta": 76.28, "gamma": 89.99}, "sites": [["Ga", "2i", 0.2041, 0.2051, 0.181], ["Al", "2i", 0.2035, 0.7043, 0.1822], ["Al", "2i", 0.3173, 0.0799, 0.6822], ["Al", "2i", 0.3179, 0.579, 0.6813], ["O", "2i", 0.1093, 0.3299, 0.6803], ["O", "2i", 0.1165, 0.8329, 0.6678], ["O", "2i", 0.2577, 0.5078, 0.003], ["O", "2i", 0.2586, 0.9907, 0.0034], ["O", "2i", 0.433, 0.6613, 0.3453], ["O", "2i", 0.4389, 0.1643, 0.3518]], "relaxed_in": "r²SCAN", "starting_structure": "an ordered model of a disordered alloy, made by putting other elements into a structure from the Materials Project or the Crystallography Open Database and relaxing it with the learned potential PET-OMat"}, "values": {"host_band_gap_eV": 5.76, "stable_charges": [0, -1], "further_charges_may_be_stable": true, "transition_levels": [{"charges": "0/-1", "above_valence_band_eV": 1.4, "below_conduction_band_eV": 4.36, "kind": "hole localised at the defect"}], "formation_energy_with_fermi_level_at_valence_band_top_eV": {"0": 1.87, "-1": 3.27}, "formation_energy_with_fermi_level_in_mid_gap_eV": 0.39, "growth_for_these_energies": {"favours_the_defect": "most", "chemical_potentials_from_elements_at_0_K_eV": {"Mg": -5.29, "Al": -6.62}, "in_equilibrium_with": ["the phases into which the crystal would decompose, in its place", "O₂ gas at 1000 K and 1 bar", "solid Al₂O₃ from the Materials Project", "solid MgGaAlO₄ from OQMD"]}, "unpaired_electrons": {"0": 1, "-1": 0}, "capture_of_a_carrier": {"charge_before": 0, "captures": "electron", "zero_phonon_line_eV": 4.36, "relaxation_energy_eV": 1.26, "mean_phonon_energy_meV": 68, "huang_rhys_factor": 18.6, "classical_barrier_to_nonradiative_capture_eV": 1.91, "emission_peak_if_radiative_eV": 3.1, "emission_width_at_300_K_eV": 0.74}}, "ground_state": {"method": "r²SCAN", "program": "our DFT code", "energy_above_hull_meV_per_atom": 12, "magnetic_order": "none"}, "notes_on_the_results": {"notes": ["Charges from +1 to −1 were calculated, in a supercell of 120 atoms whose images lie 10.2 Å apart. There, at one mean-value k-point, away from Γ, VASP relaxed 69 defect structures with PBEsol, and then, with r²SCAN, the best at each charge that the defect held. A relaxation stops, often at its first step in the second functional, once it is predicted to gain under 4 meV more in the first or 8 meV in the second, and that gain is counted. One that runs out of steps may have up to 50 meV left. The size correction (after Kumagai and Oba) uses a static permittivity of 8.2 to 9.6 by axis. Each of three sites of Al had its own search through the charges. The numbers here are for the site Al2, on which the defect costs least in r²SCAN, to within 0.05 eV, at a charge of 0.", "Aligned by the mean electrostatic potential, HSE06's valence-band top lies 0.90 eV below r²SCAN's, and its conduction-band bottom 0.22 eV above r²SCAN's, whose gap is 4.64 eV with the supercell's settings. Unless it is said below, a deep level stays put while those edges move, so its depth changes by that edge's shift.", "With r²SCAN, VASP also relaxed the states that are stable or nearly so in a larger supercell, of 240 atoms whose images lie 14.1 Å apart, and corrected them likewise. That changed their energies by 0.00 eV at 0 with the hole trapped and −0.01 eV at −1. The results include those changes, while the structures, the relaxation that follows a capture and any other state's energy are the first cell's. Counting from the valence-band top, the first cell alone gave (0/−1) at 1.41 eV.", "At the level (0/−1) the hole is localised on a single O (one with 1 Al, 1 Ga and 1 Mg neighbours). Its energy is taken from the orbital that it empties, in the distorted cell with that orbital filled, since r²SCAN would spread it out, and moves with the valence-band top from r²SCAN to HSE06. It isn't known whether the defect can turn positive, since no starting structure put a second hole into the first one's distortion.", "At a charge of −1, it has 6 O at 1.96 to 2.14 Å, where Al had 6 O at 1.86 to 2.03 Å. At a charge of 0 the defect has the localised hole. 79% of its orbital is on one O. The O's bond to Ga, of 1.80 Å, lengthens by 0.10 Å, its bond to Al, of 1.83 Å, lengthens by 0.11 Å, and its bond to Mg, of 2.01 Å, lengthens by 0.10 Å.", "These energies put the crystal 12 meV per atom above its competing phases of other formulas, which is within the functional's error, so it is taken as level with them, which narrows the chemical potentials' range or fixes them.", "At a charge of 0 the defect can capture an electron from the conduction-band bottom, which frees 4.36 eV. The atoms then move, by 2.2 amu^½ Å in mass-weighted distance, and give 1.26 eV to phonons, so the emission peaks at 3.10 eV. Of that relaxation, 0.37 eV is the correction for the cell's size, mostly for the ions' polarisation beyond it. The motion and its forces are only those within the cell. By the forces that set off that motion, the phonons' mean energy is 68 meV, and so the Huang–Rhys factor is 19. That makes the band 0.69 eV wide at half its height in the cold, and 0.74 eV at 300 K. The two states' parabolas cross 1.9 eV up, which is the classical barrier to capture without light. Any error in HSE06's gap passes into these energies. Stiff modes rule the phonons' mean energy, so the Huang–Rhys factor is a lower bound. In our tests in GaN, this method's emission peaks were 0.15 to 0.9 eV too low.", "The levels on the other sites are only for information, and are from r²SCAN's energies in the first supercell, counted from HSE06's valence-band top. On Al3 it costs 0.03 eV more in mid-gap, and has (0/−1) at 1.43 eV. On Al1 it costs 0.49 eV more in mid-gap, and has (0/−1) at 1.65 eV.", "By this method a hole also traps itself in the perfect crystal, by 0.67 eV, so no more than the rest of its depth binds it to the defect.", "With the Fermi level at the valence-band top, the formation energy is 2.88 eV at a charge of +1. By these runs that charge is never stable, and in a larger cell the defect may not keep it.", "O₂ is taken as no richer than at 1000 K and 1 bar, and all else is at 0 K. With the Fermi level less than 2.49 eV below the conduction-band bottom its energy is below zero, so it would form until it had pushed the Fermi level back."]}, "run_times": {"this_property": ["Our DFT code, r²SCAN single point (20 atoms, 48 k-points): 9 s on 4 vCPUs (Intel Xeon 6975P-C).", "Our DFT code, HSE06 single point with band energies (20 atoms, 36 k-points, bands at 6 k-points): 82 s on 16 vCPUs (AMD EPYC).", "Our DFT code, r²SCAN single point with band energies (20 atoms, 100 k-points, bands at 4 k-points): 10 s on 4 vCPUs (AMD EPYC 9R45).", "Our DFT code, r²SCAN DFPT Γ-point phonons, permittivity and Born charges with their ground state (20 atoms, 48 k-points, further k-points of its own for the field's response): 4 s on one H100 GPU.", "pydefect, finite-size charge corrections, 94 runs: 2 to 6 s each on 4 vCPUs, summing to 4.5 min.", "Its runs, timed or not, include those on the perfect crystal, and any on an element, but not those behind its hull of competing phases."]}}